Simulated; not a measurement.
{"formula": "GaSb", "space_group": "F-43m", "property": "point defect", "of": {"defect": "Si on Ga's site"}, "method": {"name": "r²SCAN+rVV10 supercell at one k-point, searched from several starting structures in PBEsol, corrected for its size, and set against HSE06's band edges", "program": "VASP 6.6.1, with our DFT code for the band edges and the permittivity, and pydefect 0.10.1 for the correction", "known_error": "Twenty donors' levels were 0.15 eV from measured ones on average, but the seven deeper than 0.1 eV were 0.4 off and the worst 1.4; formation energies were 0.5 eV off for Schottky and Frenkel pairs, nearly all in halides, and a like calculation of neutral oxygen vacancies was 0.8 eV off."}, "notes": ["Charges from +1 to −3 were calculated, in a supercell of 54 atoms whose images lie 12.9 Å apart. There, at one mean-value k-point, away from Γ, VASP relaxed 19 defect structures with PBEsol, and then, with r²SCAN+rVV10, the best at each charge that the defect held. A relaxation stops, often at its first step in the second functional, once it is predicted to gain under 4 meV more in the first or 8 meV in the second, and that gain is counted. One that runs out of steps may have up to 50 meV left. The size correction (after Kumagai and Oba) uses a static permittivity of 16.2. Across a direct gap of only 0.52 eV that permittivity may be too large, and so the correction too small.", "A DX centre isn't ruled out, since the search has missed that deep state of charge −1 in other such donors. Only the nearest neighbours are listed, so longer bonds may be left out.", "The remaining notes are on the crystal's structure and ground state.", "Without spin–orbit coupling, a narrow gap in r²SCAN+rVV10 of a compound of Sb, Te, Hg or Tl can be too wide as well as too narrow.", "With spin–orbit coupling a gap in r²SCAN+rVV10 is usually too narrow, so it needn't be nearer the real one than the gap without."], "caution": "Some of these results are doubtful; see the notes after them.", "structure": {"cell": {"a": 6.104}, "sites": [["Ga", "4a", 0, 0, 0], ["Sb", "4c", 0.25, 0.25, 0.25]], "relaxed_in": "r²SCAN+rVV10", "starting_structure": "a calculated one from the Materials Project"}, "values": {"host_band_gap_eV": 0.87, "stable_charges": [1, 0], "further_charges_may_be_stable": true, "transition_levels": [{"charges": "+1/0", "above_valence_band_eV": 0.87, "below_conduction_band_eV": 0.0, "kind": "shallow donor"}], "formation_energy_with_fermi_level_at_valence_band_top_eV": {"+1": 0.4, "0": 1.27, "-1": 2.46}, "formation_energy_with_fermi_level_in_mid_gap_eV": 0.83, "growth_for_these_energies": {"favours_the_defect": "most", "chemical_potentials_from_elements_at_0_K_eV": {"Si": 0.0, "Ga": -0.41}, "in_equilibrium_with": ["elemental Sb", "elemental Si"]}}, "ground_state": {"method": "r²SCAN+rVV10", "program": "our DFT code", "energy_above_hull_meV_per_atom": 0, "magnetic_order": "none"}, "notes_on_the_results": {"notes": ["Aligned by the mean electrostatic potential, HSE06's valence-band top lies 0.14 eV below r²SCAN+rVV10's, and its conduction-band bottom 0.23 eV above r²SCAN+rVV10's, whose gap is 0.50 eV with the supercell's settings. These values leave out spin–orbit coupling, which narrows the ground state's gap by 0.22 eV. Unless it is said below, a deep level stays put while those edges move, so its depth changes by that edge's shift.", "With r²SCAN+rVV10, VASP also ran the states that are stable or nearly so in a larger supercell, of 128 atoms whose images lie 17.3 Å apart, but at a charge of 0, a carrier that was held in the first cell didn't stay localised there. So they all keep the first cell's energies, of which that state's is less sure than usual.", "The level (+1/0) is shallow: no deeper state of its electron was found by a search that began in PBEsol, and a hydrogen-like model with a calculated band mass of 0.056 free-electron masses binds it by under 0.01 eV. No negative state was found to be stable in the gap (though the crossing (+1/−1) lies only 0.16 eV inside the conduction band).", "At a charge of +1, it has 4 Sb at 2.62 Å, where Ga had 4 Sb at 2.64 Å.", "At a charge of −1 it or the atoms near it can rearrange, but the best such structure that was found misses being stable by 0.32 eV where it comes nearest: it has 3 Sb at 2.65 Å and 3 Ga at 3.14 to 3.21 Å, where Ga had 4 Sb at 2.64 Å, and lies 1.7 Å off the site.", "With the Fermi level at the valence-band top, the formation energy is 4.15 eV at a charge of −2 and 5.94 eV at −3. By these runs those charges are never stable, and in a larger cell the defect may not keep them."]}, "run_times": {"this_property": ["Our DFT code, r²SCAN single point, 2 runs (2 atoms): 3 s (6×6×6 k-mesh) and 4 s (9×9×9 k-mesh) on 4 vCPUs (AMD EPYC).", "Our DFT code, r²SCAN single point with band energies, 3 runs (2 atoms, 7×7×7 k-mesh): from 3 s (bands at 9 k-points) to 5 s (bands at 83 k-points) on 4 vCPUs (AMD EPYC), summing to 12 s.", "Our DFT code, HSE06 single point with band energies (2 atoms, 7×7×7 k-mesh, bands at 3 k-points): 19 s on 16 vCPUs (AMD EPYC).", "Our DFT code, r²SCAN DFPT Γ-point phonons, permittivity and Born charges with their ground state (2 atoms, 9×9×9 k-mesh, 9×9×9 k-mesh for the density and further k-points of its own for the field's response): 13 s on 4 vCPUs (AMD EPYC).", "pydefect, finite-size charge corrections, 25 runs: 2 to 3 s each on 4 vCPUs (AMD EPYC), summing to 53 s.", "Its runs, timed or not, include those on the perfect crystal, and any on an element, but not those behind its hull of competing phases."]}}